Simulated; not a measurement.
{"formula": "Sc8P3NSe3", "space_group": "R-3m", "property": "orbital make-up of the electronic states", "method": {"name": "r²SCAN, with Löwdin's projections of the states", "program": "our DFT code", "known_error": "In our tests on 61 crystals, our DFT code and VASP agreed within 0.05 eV on a centre and 1 point on a share nine times in ten, but another choice of orbitals often changes a share by 10 to 60% of itself, and typically moves a centre by 0.1 eV, or by 0.3 for an early metal's d and 0.7 for a metal's p."}, "notes": ["Our DFT code projects the states on free atoms' orbitals, made orthogonal by Löwdin's method, and our own script averages over energy, so counts and shares are approximate.", "A shell's centre is the mean energy of the middle 80% of its filled states, over all its element's atoms, and its marks are the means around their 10% and 90% points. Its count includes its share of the bonds, so a formally empty shell has one too.", "What a shell has below the lowest energy that is counted, as in the 2s bands of N, O and F, is left out, so its count can be short.", "Energies are from the Fermi level, and states are counted down to −12 eV. A shell may have gaps between its marks, so its centre is a mean and needn't be a level. Weight in a distant band can pull a mark far out, and the centre too.", "Densities of states are of both spins, and are converged to about 5%, except beside narrow peaks and in dips. Those at the Fermi level are averaged over about 0.1 eV, so beside a steep edge they take in its tail.", "The rest of the states lies in shells that aren't named, such as most elements' outer s, or in no orbital, as between the atoms. Most metals' empty p shells aren't projected on, so their neighbours' counts and shares take in part of that weight.", "The d shell of Sc is wide enough to take in part of the neighbours' states, so its weight in the filled states and at the Fermi level can be too high.", "These states are calculated without spin–orbit coupling, which would split Se 4p."], "values": {"filled_shells": {"Sc 3d": {"electrons_per_atom": 1.8, "centre_eV": -2.77, "lower_mark_eV": -6.3, "upper_mark_eV": -0.2}, "P 3p": {"electrons_per_atom": 4.1, "centre_eV": -3.49, "lower_mark_eV": -5.1, "upper_mark_eV": -2.5}, "N 2p": {"electrons_per_atom": 4.3, "centre_eV": -4.25, "lower_mark_eV": -5.3, "upper_mark_eV": -3.7}, "Se 4p": {"electrons_per_atom": 4.8, "centre_eV": -4.72, "lower_mark_eV": -6.0, "upper_mark_eV": -3.1}}, "states_at_the_fermi_level_per_eV_per_atom": 0.53, "mean_states_per_eV_per_atom_in_ranges_from_the_fermi_level": {"−1.5 to 0 eV": 0.27, "−0.3 to 0 eV": 0.61, "0 to 0.3 eV": 0.53, "0 to 1.5 eV": 0.61}, "shares_at_the_fermi_level_percent": {"Sc 3d": 85, "Se 4p": 3, "P 3p": 3, "the rest": 10}, "states_at_the_fermi_level_per_eV_per_atom_of_its_element": {"Sc 3d": 0.85, "P 3p": 0.07, "N 2p": 0.021, "Se 4p": 0.075}}, "structure": {"cell": {"a": 7.408, "c": 18.677}, "sites": [["Sc", "6c", 0, 0, 0.2412], ["Sc", "18h", 0.1496, 0.8504, 0.5687], ["P", "9d", 0.5, 0, 0.5], ["N", "3b", 0, 0, 0.5], ["Se", "9e", 0.5, 0, 0]], "relaxed_in": "r²SCAN", "starting_structure": "a calculated one from the Alexandria database"}, "ground_state": {"method": "r²SCAN", "program": "our DFT code", "energy_above_hull_meV_per_atom": 114, "magnetic_order": "none"}, "notes_on_the_results": {"notes": ["Within 1.5 eV of the Fermi level the density of states, per eV and atom and averaged over about 0.1 eV, is highest (0.90) at the upper end of that range. Unaveraged, it is under 0.002, as in a gap or a very light band, from about −1.73 to −1.28 eV."]}, "run_times": {"this_property": ["Our DFT code, r²SCAN single point with density of states (15 atoms, 6×6×6 k-mesh, 11×11×11 k-mesh for the density of states): 42 s on 16 vCPUs (Intel Xeon)."]}}